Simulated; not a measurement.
{"formula": "Sr2Mn2Si2C", "space_group": "C2/m", "property": "relaxed structure and formation energy", "method": {"name": "r²SCAN", "program": "dft", "known_error": "On magnetic metals in our tests, it missed measured formation enthalpies by 0.08 eV per atom and volumes by 2% on average. Its competing phases and elements may have used any of our builds. Put on one zero, their energies agreed within 0.13 meV per atom in nine of ten, but about one magnetic run in fifty ended in another state."}, "notes": ["A learned potential took the relaxation's first steps, and DFT finished it. No distortion of lower symmetry was looked for, except any that an order of spins or orbitals brings, so the crystal may be unstable against one.", "The hull is built from a list of measured and predicted phases of these elements, in the same method. Most of those were relaxed by a learned potential and then loosely by DFT, which in a few left the potential's cell as it was.", "In our tests the cohesive energies of 22 transition metals missed by 0.4 eV per atom on average, and a compound carries its elements' errors in proportion.", "The states at the Fermi level are averaged over about 0.1 eV.", "Our list of phases has no other structure of this formula, so none was compared.", "r²SCAN can give a metal moments that are too large, or that the real one lacks, and can choose the wrong order."], "structure": {"cell": {"a": 11.315, "b": 4.257, "c": 7.435, "beta": 131.25}, "sites": [["Sr", "4i", 0.43, 0, 0.6943], ["Mn", "4i", 0.1956, 0, 0.0821], ["Si", "4i", 0.1494, 0, 0.7094], ["C", "2a", 0, 0, 0]], "relaxed_in": "r²SCAN", "before_relaxation": {"source": "a calculated one from the Alexandria database", "space_group": "C2/m", "cell": {"a": 11.154, "b": 4.116, "c": 7.363, "beta": 127.08}, "sites": [["Sr", "4i", 0.4408, 0, 0.6939], ["Mn", "4i", 0.1894, 0, 0.078], ["Si", "4i", 0.1939, 0, 0.7652], ["C", "2a", 0, 0, 0]]}}, "values": {"formation_energy_eV_per_atom": -0.3, "energy_above_hull_meV_per_atom": 98, "cohesive_energy_eV_per_atom": 4.16, "band_gap_eV": 0.0, "states_at_fermi_level_per_eV_per_atom": 0.19, "unenhanced_sommerfeld_coefficient_mJ_per_K2_per_mol_of_atoms": 0.44, "density_g_per_cm3": 4.36, "volume_Å3_per_atom": 19.23, "magnetic_order": "antiferromagnetic", "kind_of_order_is_decided_in_this_method": true, "net_moment_μB_per_formula_unit": 0.0, "dimensions_of_bonding": 3, "is_polar": false, "nearest_neighbours_Å": {"Mn–C": 1.87, "Mn–Si": 2.46, "Sr–C": 2.82}, "neighbours": {"Sr": "2 C at 2.82 Å (98° apart), 5 Si (2 at 3.21, 1 at 3.25 and 2 at 3.28 Å) and 6 Mn at 3.23 to 3.53 Å [1 more Si at 3.80 Å]", "Mn": "1 C at 1.87 Å, 3 Si (1 at 2.46 and 2 at 2.53 Å), 2 Mn at 3.09 Å and 6 Sr at 3.23 to 3.53 Å", "Si": "3 Mn (1 at 2.46 and 2 at 2.53 Å), 1 Si at 2.69 Å and 5 Sr (2 at 3.21, 1 at 3.25 and 2 at 3.28 Å) [1 more Sr at 3.80 Å]", "C": "2 Mn at 1.87 Å (180° apart) and 4 Sr at 2.82 Å [CMn₂Sr₄ octahedron, uneven bonds, angles 82 to 98°]"}, "shortest_distances_of_other_pairs_Å": {"Sr–Sr": 3.7}, "lowest_mixture_of_other_formulas": [{"formula": "SrMnSi", "space_group": "P4/nmm", "share_of_atoms": 0.714, "formation_energy_eV_per_atom": -0.462, "structure_is_from": "our own calculations"}, {"formula": "SrC6", "space_group": "P6_3/mmc", "share_of_atoms": 0.167, "formation_energy_eV_per_atom": -0.081, "structure_is_from": "the Materials Project"}, {"formula": "SrMn2Si2", "space_group": "I4/mmm", "share_of_atoms": 0.119, "formation_energy_eV_per_atom": -0.46, "structure_is_by_analogy": true}], "energy_above_that_mixture_meV_per_atom": 98}, "notes_on_the_results": {"notes": ["The formation energy is relative to fcc Sr (ferromagnetic in r²SCAN, unlike the real metal; the moments lower that metal by about 8 meV per Sr atom), antiferromagnetic δ-Mn (lower in r²SCAN than its usual form), diamond Si and graphite.", "It has no gap, as the valence and conduction bands overlap, by at least 0.23 eV."]}, "run_times": {"relaxation_and_ground_state": ["The learned potential PET-OMat, first guess at the structure, which DFT may not use (7 atoms): 9 s on 4 vCPUs (AMD EPYC).", "r²SCAN single point, 3 runs (7 atoms): from 8 s (72 k-points, spin-polarised) to 14 s (360 k-points, light settings) on 4 vCPUs (AMD EPYC), summing to 32 s.", "r²SCAN single point, 29 runs (spin-polarised): from 5 s to 33 s (both of those: 14 atoms, 180 k-points, light settings) on 16 vCPUs, summing to 5.0 min.", "r²SCAN relaxation, 6 runs (spin-polarised): from 8 s (7 atoms, 288 k-points, 2 steps) to 23 s (14 atoms, 150 k-points, 8 steps) on 16 vCPUs (AMD EPYC), summing to 94 s.", "r²SCAN single point with band energies, 3 runs (14 atoms, 384 k-points, spin-polarised): from 18 s (bands at 23 k-points) to 31 s (bands at 239 k-points) on 16 vCPUs (AMD EPYC), summing to 69 s.", "Together these used 2.1 vCPU-hours."]}}